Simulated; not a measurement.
{"formula": "La3Rh3Zn", "space_group": "Cmcm", "property": "Bader charges", "method": {"name": "r²SCAN, with Bader's analysis of the density", "program": "our DFT code", "known_error": "In our tests on over 100 crystals, our DFT code's and VASP's mean charges of an element differed by 0.01 e in the median, and by about 0.3 e at most, in perchlorates, where our DFT code's match a calculation with all the electrons."}, "notes": ["Sites are numbered by element in the order of the structure's list, and are given only where an element's atoms differ by 0.05 e or more.", "A Bader charge is not an oxidation state: in a salt it's usually smaller, and in an alloy it also counts how the atoms share the space.", "Our own script averages the atoms' charges, and gives any maximum of the density on a bond between two like atoms of a non-metal or metalloid to those atoms.", "Electrons between the atoms, as in an electride, count as an atom's unless the density has a maximum there."], "structure": {"cell": {"a": 4.158, "b": 11.096, "c": 13.651}, "sites": [["La", "4c", 0, 0.0365, 0.25], ["La", "8f", 0, 0.3041, 0.1054], ["Rh", "4c", 0, 0.7605, 0.25], ["Rh", "8f", 0, 0.4144, 0.5857], ["Zn", "4a", 0, 0, 0]], "relaxed_in": "r²SCAN", "starting_structure": "a calculated one from the Alexandria database"}, "values": {"mean_charges_e": {"La": 1.29, "Rh": -1.28, "Zn": -0.04}, "charges_of_unlike_sites_e": {"Rh1": -1.47, "Rh2": -1.18}, "mean_basin_volumes_Å3": {"La": 22.5, "Rh": 24.4, "Zn": 16.9}}, "ground_state": {"method": "r²SCAN", "program": "our DFT code", "energy_above_hull_meV_per_atom": 37, "magnetic_order": "none"}, "run_times": {"this_property": ["Our DFT code, r²SCAN single point with Bader charges (14 atoms, 324 k-points): 21 s on 16 vCPUs (AMD EPYC)."]}}